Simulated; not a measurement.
{"what": "the N 1s, In 3d, Hf 4f and O 1s XPS lines at a defect", "defect": "a vacancy of O", "passivant": "N", "place": "0.0 Å into the amorphous HfO₂ from interface 1, amorphous In₂O₃ under amorphous HfO₂", "stack": "amorphous HfO₂ on amorphous In₂O₃", "series": ["XPS lines: the passivants of one O vacancy (at O113, a vacancy of O) in a stack of amorphous HfO₂ on amorphous In₂O₃, by the passivant"], "model": "The clean cell has 250 atoms and is 11.0 × 11.0 Å in the plane. It repeats 14 Å of amorphous In₂O₃ and 12 Å of amorphous HfO₂, with no vacuum. The periodic stack has 14 Å of amorphous In₂O₃ and 12 Å of amorphous HfO₂, with two abrupt interfaces and no hydrogen. Both glasses were melted and quenched together, with walls to keep their cations from mixing, on the learned potential NEP89, and then annealed on the learned potential PET-MAD, while a restraint kept the layers from polarising along the normal. This one was chosen from 8 that r²SCAN relaxed, by their energies, gaps, built-in fields and odd coordinations. r²SCAN aged it by keeping whichever of 420 local disturbances lowered it without ordering the glass further, and relaxed its atoms and its period at a fixed area. It is one model of many possible local structures.", "method": "XPS binding energies by ΔSCF in VASP 6.6.1, with plane waves to 420 eV and PAW potentials, in the screened hybrid HSE06, the meta-GGA r²SCAN and the GGA PBEsol, each self-consistent. A binding energy is the total energy with one core electron taken from one atom, less the ground state's, with the atoms held. The valence electrons relax about the hole. The hole is spherical and has no spin, and the other core electrons are frozen, so there are no multiplets, spin–orbit splittings, satellites or widths. The structures were relaxed beforehand in our DFT code's HSE06. The runs have the one k-point (¼, ¼, ¼). The electron leaves the cell, and the hole's periodic images are removed by this study's own solution of Komsa and Pasquarello's model, with the layers' calculated optical permittivities. That leaves a lone hole at its nearest interface, with the thick layer on each side going on for ever, and with any layer of under 8.5 Å between them as it is. No layer has free carriers. The defect has the lowest form that a search found near its site, from starts that were built by rule or proposed by learned potentials. It's named as it was built, and its bonds show what it became. Only a few of the added and near atoms have a hole. Most near ones were picked for a bond to an added atom or for the largest change of their potential in our DFT code, so they aren't typical. Each charge has the spin that a search for lower electronic states found in our DFT code, and keeps it with the hole. Of the charges that stayed at the defect, those given are up to three that HSE06 has lowest as the Fermi level crosses the upper half of the gap of amorphous In₂O₃, with the one at its top, and the neutral one of a bare O vacancy. None under −4 was tried, and those over +4 only for some impurities and added protons. The defect's own images are removed by that model too, with static permittivities, and its cell is lined up with the clean stack at the far atoms. The PAW files are Hf_sv_GW, In_d, N and O. VASP's warning from BRMIX comes once, as a charged cell's run starts from neutral atoms' densities, and is harmless there. Where mixing didn't settle, a run went on by direct minimisation, and any error from FEXCP is that first try's.", "known_errors": "Against measurements, this study's HSE06 values (r²SCAN's at metals) were off on average by 0.32 eV (28.4%) in 55 shifts of atoms at interfaces or defects (with the right sign in 50 of the 51 of 0.3 eV or more), 0.33 eV (12.1%) in 16 shifts between layers (with the right sign in 16 of the 16 of 0.3 eV or more) and 0.42 eV (42% of a typical shift of 1 eV) in 38 lines counted from another element's or from a metal's Fermi level. Our marks are 25% with nine right signs in ten for each of the first two groups, and 0.5 eV for the third. By those, the first misses. Without GeO₂'s values, whose miss led us to change Ge's PAW file, the first group was 0.29 eV (26.6%) off, and the first misses. 49 more measured values have no calculated one. A measured peak's assignment to a bonding is itself often inferred, and some were measured on another shell, as Ga's and Ge's 3d. Of the shifts in the first two groups, In's 2 were 0.20 eV (41%) off, too small; O's 12 were 0.50 eV (32.1%) off. As a test of the frozen core, HSE06's shifts between gas molecules were set against all-electron ΔSCF in PySCF: N 1s was, on average over 5 shifts, 0.07 eV (2%) off; In 3d was, in one shift, within 0.01 eV (1%); Hf 4f was, on average over 3 shifts, 0.29 eV (21%) too large; O 1s was, on average over 15 shifts, 0.02 eV (1%) off. In r²SCAN, a cell of twice the area moved six shifts in three clean stacks by up to 0.04 eV (4% of a shift of 1 eV), and a 4 × 4 mesh of k-points by up to 0.01. A shift between two layers includes this model's interface dipole. Its error can only be judged from the band offsets, which have the functional's own error too. Over this study's defects the size checks average 0.02, 0.03 and 0.07 eV at charges 0, ±1 and ±2 (about 9, 3 and 6% of the initial-state changes), though far-reaching forms have none. At ±3 and ±4, where few have one, the correction for the defect's images averages 0.4 eV (25%). No higher charge has one, so those are the least sure. ", "notes": ["With the defect in charge +5, the vacancy has moved or spread from the site that is named; In21 lies 1.5 Å from its own site in the clean stack; O130 lies 2.6 Å from its own site in the clean stack; N251 lies 1.7 Å from the site of O113, on which it was put; 31 bonds beyond the defect's own atoms have formed or broken, so the changes include a rearrangement of the stack. ", "With the defect in charge +4, In21 lies 1.3 Å from its own site in the clean stack; O130 lies 2.6 Å from its own site in the clean stack; 29 bonds beyond the defect's own atoms have formed or broken, so the changes include a rearrangement of the stack. ", "An unpaired electron splits the lines of the atoms that it lies on, and the values are of the mean.", "No value is given where it wasn't run, as r²SCAN's hole had drawn electrons into an empty level. That is so in HSE06 for N251 in charge +5 and N251 in charge +4.", "No value is given where the hole pulls an empty level under the filled ones, and draws electrons into it, which sudden photoemission need not do. That is so in r²SCAN and PBEsol for N251 in charge +5, N251 in charge +4 and O130 in charge +4, and in HSE06, r²SCAN and PBEsol for O130 in charge +5."], "conventions": "A shift is positive where the binding energy is higher, and counts from a layer's mean line in the clean stack: In 3d and O 1s from that of the amorphous In₂O₃ and Hf 4f from that of the amorphous HfO₂. A mean line is that of the layer's regular inner atoms, with their mean initial state and the mean screening of up to three of them. A shift's initial-state part is that of the core's Kohn–Sham level in the ground state, and its final-state part is the rest, which comes from how the hole is screened. Each binding energy is calculated as a difference from the same line in a gas, and put on an absolute scale by the measured N 1s at 405.56 eV in NH₃ (as given in Huang, J. Chem. Theory Comput., 20, 7990, 2024) and O 1s at 539.9 eV in H₂O (as given in Huang, J. Chem. Theory Comput., 20, 7990, 2024). A shift uses no measured value. The valence edge of amorphous In₂O₃ is its bulk's, at the layer's middle in the clean stack, in each functional's own bands, and a crystal's includes spin–orbit coupling. Its distance from this cell's last filled level is our DFT code's, with r²SCAN's for PBEsol. A measurement from the Fermi level is higher by that level's height over the edge. An IAO charge is an atom's charge in our DFT code's intrinsic atomic orbitals, in HSE06, without the hole. Atoms keep their numbers in the clean stack. A depth counts from the plane that divides two layers, which an interface's own atoms can lie on either side of. Interface 1 is amorphous In₂O₃ under amorphous HfO₂. Interface 2 is amorphous In₂O₃ over amorphous HfO₂. Added atoms follow the last. A change is an atom's binding energy with the defect, less its own in the clean stack. Places in Å count from the defect's centre, with z across the layers. In the model of the images the defect is three Gaussian charges of either sign, at that centre and 4 Å above and below it, which add up to its own and are fitted to the far atoms' levels.", "mean_lines_of_the_clean_stack": [{"line": "In 3d", "layer": "amorphous In₂O₃", "inner_atoms": 30, "of_which_a_hole_counts_in_the_mean": 3, "shift_eV": "the zero", "In 3d binding energy from the valence edge of amorphous In₂O₃, less that of gaseous InCl₃ from the vacuum, eV": {"HSE06": -11.24, "r²SCAN": -10.57, "PBEsol": -10.33}, "standard_deviation_of_their_initial_state_shifts_in_PBEsol_eV": 0.19, "slope_of_the_layer's_initial_state_shifts_along_z_in_PBEsol_eV_per_nm": -0.18, "part of the line that is screening by the other layers, in the continuum model, eV": 0.0}, {"line": "O 1s", "layer": "amorphous In₂O₃", "inner_atoms": 43, "of_which_a_hole_counts_in_the_mean": 3, "shift_eV": "the zero", "O 1s binding energy from the valence edge of amorphous In₂O₃, eV": {"HSE06": 527.44, "r²SCAN": 528.15, "PBEsol": 528.51}, "standard_deviation_of_their_initial_state_shifts_in_PBEsol_eV": 0.33, "slope_of_the_layer's_initial_state_shifts_along_z_in_PBEsol_eV_per_nm": -0.18, "part of the line that is screening by the other layers, in the continuum model, eV": 0.0}, {"line": "Hf 4f", "layer": "amorphous HfO₂", "inner_atoms": 21, "of_which_a_hole_counts_in_the_mean": 3, "shift_eV": "the zero", "Hf 4f binding energy from the valence edge of amorphous In₂O₃, less that of gaseous HfF₄ from the vacuum, eV": {"HSE06": -11.4, "r²SCAN": -10.61, "PBEsol": -10.35}, "standard_deviation_of_their_initial_state_shifts_in_PBEsol_eV": 0.19, "slope_of_the_layer's_initial_state_shifts_along_z_in_PBEsol_eV_per_nm": 0.0, "part of the line that is screening by the other layers, in the continuum model, eV": 0.0}, {"line": "O 1s", "layer": "amorphous HfO₂", "inner_atoms": 40, "of_which_a_hole_counts_in_the_mean": 3, "shift_eV": {"HSE06": 0.18, "r²SCAN": 0.19, "PBEsol": 0.23}, "O 1s binding energy from the valence edge of amorphous In₂O₃, eV": {"HSE06": 527.63, "r²SCAN": 528.35, "PBEsol": 528.74}, "standard_deviation_of_their_initial_state_shifts_in_PBEsol_eV": 0.23, "slope_of_the_layer's_initial_state_shifts_along_z_in_PBEsol_eV_per_nm": 0.0, "part of the line that is screening by the other layers, in the continuum model, eV": 0.0}], "the_same_atoms_in_the_clean_stack": [{"atom": "In21", "place": "2.2 Å into the amorphous In₂O₃ from interface 1", "bonds_angstrom": {"O220": 2.128, "O225": 2.138, "O130": 2.149, "O104": 2.187, "O89": 2.208, "O113": 2.329}, "iao_charge": 1.2, "In 3d shift, eV": {"HSE06": -0.54, "r²SCAN": -0.51, "PBEsol": -0.45}, "parts_of_PBEsol's_shift_eV": {"initial_state": -0.48, "final_state": 0.03}}, {"atom": "Hf139", "place": "0.6 Å into the amorphous HfO₂ from interface 1", "bonds_angstrom": {"O197": 2.016, "O237": 2.072, "O107": 2.103, "O113": 2.15, "O243": 2.191, "O224": 2.245}, "iao_charge": 1.65, "Hf 4f shift, eV": {"HSE06": -0.08, "r²SCAN": -0.1, "PBEsol": -0.09}, "parts_of_PBEsol's_shift_eV": {"initial_state": -0.04, "final_state": -0.05}}, {"atom": "O130", "place": "2.4 Å into the amorphous In₂O₃ from interface 1", "bonds_angstrom": {"In44": 2.117, "In21": 2.149, "In12": 2.175, "In29": 2.177}, "iao_charge": -0.84, "O 1s shift, eV": {"HSE06": -0.5, "r²SCAN": -0.48, "PBEsol": -0.4}, "parts_of_PBEsol's_shift_eV": {"initial_state": -0.53, "final_state": 0.13}}], "with_the_defect": [{"net_spin_moment_mu_B": 0, "Fermi levels at which our DFT code's HSE06 has it lowest of the charges that stayed at the defect, in eV over the valence edge of amorphous In₂O₃ where that layer comes nearest, in a gap of 2.04 eV": [0.0], "place": "1.6 Å into the amorphous In₂O₃ from interface 1", "new_bonds_angstrom": {"In2–O216": 2.24, "In8–O64": 2.24, "In17–O57": 2.32, "In20–O66": 2.34, "In21–O97": 2.12, "In21–O120": 2.21, "In21–N251": 2.27, "In29–O89": 2.39, "In35–O101": 2.38, "In38–O55": 2.26, "In38–O126": 2.22, "In38–O225": 2.2, "In46–O88": 2.21, "In48–O122": 2.26, "O89–N251": 1.23, "O130–Hf139": 2.23, "O130–Hf156": 2.66, "O130–N251": 1.24}, "broken_bonds_angstrom": {"In2–O79": 3.31, "In7–O88": 3.42, "In8–O239": 2.98, "In12–O130": 3.45, "In17–O126": 2.83, "In19–O125": 2.74, "In21–O89": 2.96, "In21–O130": 3.15, "In29–O130": 3.87, "In38–O89": 4.25, "In44–O130": 4.64, "In46–O225": 3.79, "In47–O120": 2.92, "In48–O97": 3.25, "O55–Hf163": 4.11, "O89–Hf142": 3.26}, "atoms_with_a_hole": [{"atom": "N251", "which": "added", "place": "1.6 Å into the amorphous In₂O₃ from interface 1", "bonds_angstrom": {"O89": 1.234, "O130": 1.237, "In21": 2.274}, "bond_angles_degrees": [112, 119, 125], "iao_charge": 0.39}, {"atom": "In21", "which": "bonded to the added N", "place": "3.4 Å into the amorphous In₂O₃ from interface 1", "bonds_angstrom": {"O104": 2.08, "O97": 2.125, "O225": 2.169, "O220": 2.19, "O120": 2.214, "N251": 2.274}, "iao_charge": 1.22, "In 3d shift, eV": {"HSE06": 0.53, "r²SCAN": 0.5, "PBEsol": 0.47}, "parts_of_PBEsol's_shift_eV": {"initial_state": 0.49, "final_state": -0.02}, "change_eV": {"HSE06": 1.06, "r²SCAN": 1.01, "PBEsol": 0.93}, "parts_of_PBEsol's_change_eV": {"initial_state": 0.97, "final_state": -0.04}}, {"atom": "Hf139", "which": "3.3 Å from the defect's centre", "place": "0.6 Å into the amorphous HfO₂ from interface 1", "bonds_angstrom": {"O197": 2.021, "O224": 2.06, "O107": 2.071, "O237": 2.105, "O243": 2.131, "O130": 2.232}, "iao_charge": 1.61, "Hf 4f shift, eV": {"HSE06": 0.74, "r²SCAN": 0.67, "PBEsol": 0.62}, "parts_of_PBEsol's_shift_eV": {"initial_state": 0.69, "final_state": -0.07}, "change_eV": {"HSE06": 0.83, "r²SCAN": 0.77, "PBEsol": 0.71}, "parts_of_PBEsol's_change_eV": {"initial_state": 0.73, "final_state": -0.02}}, {"atom": "O130", "which": "bonded to the added N", "place": "0.6 Å into the amorphous In₂O₃ from interface 1", "bonds_angstrom": {"N251": 1.237, "Hf139": 2.232, "Hf156": 2.656}, "bond_angles_degrees": [100, 116, 142], "iao_charge": -0.36}], "near_atoms_angstrom": {"N251": [0.0, 0.0, 0.0], "O89": [1.18, -0.14, -0.33], "O130": [-0.27, 0.65, 1.02], "In21": [-1.41, -0.3, -1.76], "O220": [-0.55, 1.7, -1.55], "O55": [-0.28, -1.78, 1.79], "O225": [-2.35, -1.83, -0.54], "O104": [-0.21, -1.86, -2.43], "In12": [1.44, 2.39, -1.42], "O250": [2.47, 0.06, 2.1], "Hf139": [0.38, 2.42, 2.21], "O107": [1.64, 2.87, 0.63], "Hf156": [-1.8, -0.6, 2.8], "Hf142": [1.5, -1.71, 2.51], "In44": [1.74, -1.78, -2.38], "O120": [-3.15, -1.07], "In29": [3.48, 0.02, 0.31]}, "PBEsol's initial-state changes of the near atoms' lines, with no hole, eV": {"O89 1s": 3.65, "O130 1s": 3.79, "In21 3d": 0.97, "O220 1s": 1.04, "O55 1s": 1.46, "O225 1s": 0.54, "O104 1s": 0.92, "In12 3d": 0.99, "O250 1s": 1.19, "Hf139 4f": 0.73, "O107 1s": 0.81, "Hf156 4f": 1.07, "Hf142 4f": 0.15, "In44 3d": 1.08, "O120 1s": 0.65, "In29 3d": 1.2}}, {"net_spin_moment_mu_B": 1, "hirshfeld_spins_in_dft's_HSE06": {"O89": 0.28, "O130": 0.1, "N251": 0.45}, "place": "0.3 Å into the amorphous In₂O₃ from interface 1", "new_bonds_angstrom": {"In2–O216": 2.24, "In8–O64": 2.25, "In13–O174": 2.47, "In17–O57": 2.43, "In21–O97": 2.18, "In21–O120": 2.24, "In35–O101": 2.38, "In38–O126": 2.24, "In38–O130": 2.32, "In38–O225": 2.21, "In46–O88": 2.24, "In48–O122": 2.26, "O89–Hf139": 2.36, "O89–N251": 1.28, "O130–Hf142": 2.16, "O130–N251": 1.38, "Hf156–N251": 2.32}, "broken_bonds_angstrom": {"In2–O79": 3.26, "In7–O88": 3.5, "In8–O112": 2.71, "In8–O239": 3.05, "In12–O130": 4.77, "In19–O125": 2.74, "In21–O89": 2.75, "In21–O130": 3.18, "In29–O130": 3.67, "In38–O89": 4.11, "In44–O130": 3.5, "In46–O225": 3.66, "In47–O120": 3.01, "In48–O97": 3.36, "O89–Hf142": 3.27}, "atoms_with_a_hole": [{"atom": "N251", "which": "added", "place": "0.3 Å into the amorphous In₂O₃ from interface 1", "bonds_angstrom": {"O89": 1.281, "O130": 1.378, "Hf156": 2.325}, "bond_angles_degrees": [113, 121, 126], "iao_charge": 0.08}, {"atom": "In21", "which": "3.1 Å from the defect's centre", "place": "3.3 Å into the amorphous In₂O₃ from interface 1", "bonds_angstrom": {"O104": 2.068, "O220": 2.09, "O225": 2.142, "O97": 2.175, "O120": 2.236}, "iao_charge": 1.24, "In 3d shift, eV": {"HSE06": 0.52, "r²SCAN": 0.5, "PBEsol": 0.47}, "parts_of_PBEsol's_shift_eV": {"initial_state": 0.51, "final_state": -0.04}, "change_eV": {"HSE06": 1.06, "r²SCAN": 1.0, "PBEsol": 0.92}, "parts_of_PBEsol's_change_eV": {"initial_state": 0.99, "final_state": -0.07}}, {"atom": "Hf139", "which": "3.1 Å from the defect's centre", "place": "0.5 Å into the amorphous HfO₂ from interface 1", "bonds_angstrom": {"O197": 2.032, "O107": 2.068, "O237": 2.105, "O224": 2.119, "O243": 2.141, "O89": 2.357}, "iao_charge": 1.65, "Hf 4f shift, eV": {"HSE06": 0.73, "r²SCAN": 0.67, "PBEsol": 0.61}, "parts_of_PBEsol's_shift_eV": {"initial_state": 0.71, "final_state": -0.1}, "change_eV": {"HSE06": 0.81, "r²SCAN": 0.77, "PBEsol": 0.7}, "parts_of_PBEsol's_change_eV": {"initial_state": 0.75, "final_state": -0.05}}, {"atom": "O130", "which": "bonded to the added N", "place": "0.9 Å into the amorphous In₂O₃ from interface 1", "bonds_angstrom": {"N251": 1.378, "Hf142": 2.156, "In38": 2.323}, "bond_angles_degrees": [82, 111, 112], "iao_charge": -0.47, "O 1s shift, eV": {"HSE06": 3.02}, "change_eV": {"HSE06": 3.52}}], "near_atoms_angstrom": {"N251": [0.0, 0.0, 0.0], "O89": [0.28, 1.08, -0.63], "O130": [0.55, -1.12, -0.59], "Hf156": [-1.55, 0.0, 1.73], "Hf142": [1.61, -1.21, 1.29], "O55": [-0.25, -1.58, 2.17], "O250": [2.57, 0.67, 0.76], "O243": [-0.49, 1.75, 2.12], "O126": [-2.28, -1.58, 0.55], "O225": [-1.98, -1.22, -1.97], "Hf139": [0.76, 2.89, 0.81], "In38": [-1.01, -2.82, -0.81], "In21": [-0.92, 0.35, -2.99], "O203": [-3.16, 0.96], "O245": [1.9, -0.14, 3.0], "O220": [-0.17, 2.3, -2.93], "In17": [-3.63, 0.05, -1.0]}, "PBEsol's initial-state changes of the near atoms' lines, with no hole, eV": {"O89 1s": 2.77, "O130 1s": 2.94, "Hf156 4f": 0.58, "Hf142 4f": 0.34, "O55 1s": 0.51, "O250 1s": 1.0, "O243 1s": 0.96, "O126 1s": 0.51, "O225 1s": 0.39, "Hf139 4f": 0.75, "In38 3d": 0.46, "In21 3d": 0.99, "O203 1s": 0.57, "O245 1s": 0.73, "O220 1s": 0.93, "In17 3d": 0.49}}, {"net_spin_moment_mu_B": 0, "Fermi levels at which our DFT code's HSE06 has it lowest of the charges that stayed at the defect, in eV over the valence edge of amorphous In₂O₃ where that layer comes nearest, in a gap of 2.04 eV": [1.82, 2.04], "place": "at interface 1", "new_bonds_angstrom": {"In21–N251": 2.2, "Hf139–N251": 2.12, "Hf142–N251": 2.24, "Hf156–N251": 2.12}, "atoms_with_a_hole": [{"atom": "N251", "which": "added", "place": "at interface 1", "bonds_angstrom": {"Hf156": 2.116, "Hf139": 2.118, "In21": 2.203, "Hf142": 2.236}, "iao_charge": -0.94, "N 1s binding energy from the valence edge of amorphous In₂O₃, eV": {"HSE06": 392.64, "r²SCAN": 393.26, "PBEsol": 393.84}}, {"atom": "In21", "which": "bonded to the added N", "place": "2.1 Å into the amorphous In₂O₃ from interface 1", "bonds_angstrom": {"O220": 2.174, "O130": 2.175, "O225": 2.192, "N251": 2.203, "O104": 2.233, "O89": 2.272}, "iao_charge": 1.14, "In 3d shift, eV": {"HSE06": -1.02, "r²SCAN": -0.96, "PBEsol": -0.87}, "parts_of_PBEsol's_shift_eV": {"initial_state": -0.8, "final_state": -0.07}, "change_eV": {"HSE06": -0.48, "r²SCAN": -0.45, "PBEsol": -0.42}, "parts_of_PBEsol's_change_eV": {"initial_state": -0.32, "final_state": -0.1}}, {"atom": "Hf139", "which": "bonded to the added N", "place": "0.5 Å into the amorphous HfO₂ from interface 1", "bonds_angstrom": {"O197": 2.029, "O237": 2.075, "N251": 2.118, "O107": 2.127, "O243": 2.207, "O224": 2.37}, "iao_charge": 1.58, "Hf 4f shift, eV": {"HSE06": -0.75, "r²SCAN": -0.74, "PBEsol": -0.68}, "parts_of_PBEsol's_shift_eV": {"initial_state": -0.53, "final_state": -0.15}, "change_eV": {"HSE06": -0.67, "r²SCAN": -0.64, "PBEsol": -0.59}, "parts_of_PBEsol's_change_eV": {"initial_state": -0.49, "final_state": -0.1}}, {"atom": "O130", "which": "3.0 Å from the defect's centre", "place": "2.4 Å into the amorphous In₂O₃ from interface 1", "bonds_angstrom": {"In44": 2.098, "In12": 2.164, "In29": 2.172, "In21": 2.175}, "iao_charge": -0.84, "O 1s shift, eV": {"HSE06": -0.77, "r²SCAN": -0.74, "PBEsol": -0.64}, "parts_of_PBEsol's_shift_eV": {"initial_state": -0.76, "final_state": 0.12}, "change_eV": {"HSE06": -0.27, "r²SCAN": -0.25, "PBEsol": -0.23}, "parts_of_PBEsol's_change_eV": {"initial_state": -0.23, "final_state": 0.0}}], "near_atoms_angstrom": {"N251": [0.0, 0.0, 0.0], "Hf156": [-1.54, -0.53, 1.35], "Hf139": [0.48, 1.99, 0.54], "In21": [-0.33, -0.6, -2.09], "Hf142": [1.35, -1.67, 0.62], "O243": [-0.68, 1.15, 2.21], "O89": [0.49, -2.46, -1.07], "O55": [-0.4, -2.21, 1.8], "O250": [2.84, -0.08, 0.44], "O130": [1.77, -0.16, -2.43], "O245": [1.71, -0.7, 2.55], "O126": [-2.42, -2.12, 0.09], "O237": [-0.9, 3.05, -0.6], "O220": [-0.4, 1.4, -2.94], "O203": [-3.23, 0.39, 0.61], "O107": [1.83, 2.63, -0.98], "O197": [2.12, 2.32, 1.69]}, "PBEsol's initial-state changes of the near atoms' lines, with no hole, eV": {"Hf156 4f": -0.44, "Hf139 4f": -0.49, "In21 3d": -0.32, "Hf142 4f": -0.36, "O243 1s": -0.26, "O89 1s": -0.39, "O55 1s": -0.17, "O250 1s": -0.26, "O130 1s": -0.23, "O245 1s": -0.21, "O126 1s": -0.17, "O237 1s": -0.14, "O220 1s": -0.26, "O203 1s": -0.19, "O107 1s": -0.17, "O197 1s": -0.25}}], "agreement_of_the_functionals_on_the_changes": {"margin": 0.1, "all methods": {"on_each_atom's_sign": {"agree": 7, "disagree": 0}, "on_each_pair's_order": {"agree": 19, "disagree": 0, "too_close_to_tell": 2}}, "r²SCAN against HSE06": {"on_each_atom's_sign": {"agree": 7, "disagree": 0}, "on_each_pair's_order": {"agree": 19, "disagree": 0, "too_close_to_tell": 2}, "mean_difference": -0.0186, "mean_absolute_difference_as_percent_of_the_mean_size": 5.6, "mean_absolute_difference_in_changes_between_atoms_as_percent_of_their_mean_size": 5.5}, "PBEsol against HSE06": {"on_each_atom's_sign": {"agree": 7, "disagree": 0}, "on_each_pair's_order": {"agree": 19, "disagree": 0, "too_close_to_tell": 2}, "mean_difference": -0.0457, "mean_absolute_difference_as_percent_of_the_mean_size": 13.1, "mean_absolute_difference_in_changes_between_atoms_as_percent_of_their_mean_size": 12.8}}, "median minutes for one hole on 32 CPUs, with each functional starting from the last one's orbitals": {"PBEsol": 8.6, "r²SCAN": 7.9, "HSE06": 55.6}, "run_times": ["single points of the ground state in VASP, in PBEsol, then r²SCAN, then HSE06, 4 runs (250 atoms): 4,426 to 10,512 s each on 32 vCPUs (AMD EPYC, Intel Xeon).", "single points with a core hole in VASP, in PBEsol, then r²SCAN, then HSE06, 25 runs (250 atoms): 2,867 to 13,371 s each on 32 vCPUs (AMD EPYC, Intel Xeon).", "single points with a core hole in VASP, in PBEsol, then r²SCAN, 3 runs (250 atoms): 2,678 to 3,956 s each on 32 vCPUs (AMD EPYC, Intel Xeon)."]}